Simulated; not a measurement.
{"material": "amorphous Ta₅₈Y₃₄Zr₈ oxide", "family": "amorphous high-κ oxides", "design": {"base": "Ta", "second": "Zr", "second_percent": 8, "third": "Y", "third_percent": 34, "fourth": null, "fourth_percent": 0, "nitrogen": 0}, "nominal_atomic_percent": {"O": 67.95, "Ta": 18.59, "Y": 10.9, "Zr": 2.56}, "method": "One cell of this glass, which learned potentials quenched from the melt and DFT then relaxed. One cell's values scatter about the glass's. Springs kept the hot anions from pairing. So fast a quench leaves more disorder than a real glass has, and the composition may really crystallise or unmix. VASP then calculated the cells in r²SCAN+rVV10 at one k-point, without spin. A cell counts as relaxed if no force is over 0.15 eV/Å. A learned potential proposes how the ions follow a strain or a field, and directions in which it slides are pinned. That can leave one cell's modulus a fifth too high. The moduli are Voigt's averages, an upper bound. Neighbours are counted within 1.32 times the cation's usual distance to its three nearest anions, and their means are over the cations. The mean bond length averages each kind of bond's median. The formation energy is from the elements' crystals and molecules, whose runs had their own cutoff and k-meshes, with no correction. The electrons' responses are plain r²SCAN's. The spectrum is of independent electrons on a finer mesh, with the empty bands raised by HSE06's shift. Tauc's line is fitted where α is 30,000 to 200,000 per cm, and no gap is given where it ends well below the cells' lowest transitions. The index is at 633 nm, from ε∞ in a finite field, with that spectrum's dispersion.", "check_against_measurements": {"summary": "Against measurements on dense films and bulk glasses of oxides and oxynitrides, this method's mean error, and its root-mean-square error in a change, were: density 1% low and 5% (45 cases); Young's modulus 18% low and 21% (29 cases); index 1% high and 3% (34 cases); dielectric constant κ 3% low and 37% (76 cases); Tauc gap 13% low and 23% (31 cases, and 1 with no value). Over amorphous materials of all sorts, they were 1% high and 2% for 50 bond lengths, and 1% high and 13% for 53 coordination numbers. No formation energy or thermal conductivity was compared.", "properties": {"density": {"bar": "met", "least_change_taken_as_resolved": "12%"}, "Young's modulus": {"bar": "missed, with an error in a change of 21% (23% among films), against a bar of 11% and 64% for predicting no change", "least_change_taken_as_resolved": "26%"}, "refractive index": {"bar": "missed, with an error in a change of 4.1% among films, against a bar of 3.5% and 19% for predicting no change", "least_change_taken_as_resolved": "7%"}, "dielectric constant κ": {"bar": "missed, with an error in a change of 37% (45% among films), against a bar of 15% and 90% for predicting no change", "least_change_taken_as_resolved": "57%"}, "Tauc gap": {"bar": "missed, with an error in a change of 23%, against a bar of 9% and 39% for predicting no change", "least_change_taken_as_resolved": "26%"}, "mean bond length": {"bar": "missed, with an error in a change of 2.7% among films, against a bar of 2% and 22% for predicting no change", "least_change_taken_as_resolved": "4%"}, "mean coordination number": {"bar": "missed, with an error in a change of 13% (15% among films), against a bar of 10% and 69% for predicting no change", "least_change_taken_as_resolved": "17%"}}}, "atoms_in_the_cell": {"O": 70, "Ta": 19, "Y": 11, "Zr": 3}, "density_g_per_cm3": 7.219, "youngs_modulus_gpa": 102.481, "mean_coordination": 6.424, "mean_bond_length_angstrom": 2.121, "formation_energy_ev_per_atom": -3.383, "static_dielectric_constant": 18.659, "refractive_index": 2.098, "tauc_gap_ev": 4.94, "bulk_modulus_gpa": 92.42, "shear_modulus_gpa": 38.961, "electronic_dielectric_constant": 4.245, "hse06_gap_between_levels_at_gamma_ev": 4.887, "failures": [], "structure_from_the_learned_potential": {"cubic_cell_side_angstrom": 11.09, "positions_angstrom": {"O": [[9.163, 2.588, 9.774], [2.925, 9.417, 7.735], [9.535, 1.83, 2.832], [8.568, 6.344, 2.848], [7.232, 8.813, 3.206], [3.93, 2.103, 9.231], [0.283, 5.428, 0.168], [7.17, 10.268, 5.707], [1.586, 0.382, 8.95], [9.465, 0.209, 5.196], [7.917, 8.945, 0.465], [2.089, 0.537, 6.329], [4.267, 5.309, 8.424], [10.023, 5.1, 9.059], [0.016, 6.522, 4.803], [8.488, 5.088, 0.332], [3.604, 4.575, 10.678], [4.453, 7.107, 3.469], [2.515, 6.739, 6.019], [5.285, 5.986, 0.739], [9.059, 8.577, 4.98], [0.234, 2.028, 5.351], [9.608, 9.402, 7.598], [4.826, 11.077, 7.122], [3.706, 9.448, 4.799], [8.48, 4.089, 4.499], [10.141, 0.236, 8.967], [10.749, 7.562, 1.772], [10.258, 4.586, 6.473], [2.494, 4.535, 2.026], [10.783, 4.584, 2.465], [6.202, 2.759, 0.009], [4.628, 8.285, 9.748], [0.113, 2.451, 8.223], [3.746, 1.828, 1.112], [0.388, 8.638, 9.985], [7.767, 4.516, 8.189], [9.565, 0.376, 0.389], [7.203, 1.928, 4.586], [6.411, 6.354, 9.417], [9.241, 7.313, 9.794], [5.279, 8.531, 1.609], [1.872, 4.266, 5.368], [6.843, 3.766, 2.38], [1.455, 3.05, 10.438], [7.374, 0.152, 2.593], [2.093, 7.86, 3.642], [5.995, 11.033, 0.264], [8.728, 2.203, 6.854], [6.616, 5.737, 4.813], [4.142, 10.777, 9.514], [10.547, 2.56, 0.69], [9.869, 10.232, 2.813], [2.526, 6.951, 9.998], [2.675, 8.836, 1.253], [6.982, 9.404, 8.313], [3.211, 1.859, 4.109], [1.297, 10.813, 2.798], [4.69, 4.285, 3.65], [1.199, 2.177, 2.313], [2.969, 2.621, 7.187], [0.168, 7.149, 7.522], [6.626, 1.192, 8.86], [7.906, 7.005, 6.92], [1.433, 5.071, 8.187], [5.859, 3.505, 6.19], [4.136, 10.683, 2.632], [0.945, 0.405, 0.29], [5.048, 7.902, 6.974], [0.873, 9.347, 5.717]], "Ta": [[8.11, 8.873, 6.752], [5.082, 9.284, 8.174], [8.23, 5.773, 9.655], [2.841, 0.943, 2.478], [2.051, 2.37, 5.507], [5.433, 1.302, 10.195], [8.26, 10.297, 4.003], [4.439, 6.313, 10.127], [3.642, 8.769, 2.826], [10.829, 0.684, 1.883], [3.159, 0.683, 7.991], [9.541, 3.431, 8.11], [9.909, 5.972, 1.58], [0.728, 5.761, 6.434], [11.011, 1.501, 10.054], [6.47, 3.809, 4.336], [6.686, 9.777, 1.483], [2.578, 8.66, 5.991], [1.019, 3.832, 1.102]], "Y": [[0.071, 8.618, 3.687], [6.372, 6.715, 2.603], [8.918, 6.12, 5.074], [6.589, 1.383, 6.645], [8.267, 2.627, 0.966], [2.874, 5.694, 3.889], [9.456, 9.544, 10.034], [2.422, 9.329, 10.292], [6.019, 5.65, 7.097], [10.974, 0.07, 6.898], [4.734, 3.853, 1.415]], "Zr": [[9.316, 2.324, 4.787], [2.805, 3.876, 8.983], [0.464, 6.677, 9.503]]}}, "structure_relaxed_by_dft": {"cubic_cell_side_angstrom": 11.015, "positions_angstrom": {"O": [[9.301, 2.592, 9.78], [3.058, 9.252, 7.598], [9.395, 1.761, 2.825], [8.643, 6.494, 2.677], [7.048, 8.707, 3.226], [3.868, 2.076, 9.214], [0.342, 5.454, 0.076], [7.038, 10.208, 5.778], [1.604, 0.327, 9.034], [9.296, 0.216, 5.172], [7.914, 8.83, 0.553], [2.05, 0.462, 6.328], [4.2, 5.265, 8.329], [9.944, 5.153, 8.858], [0.087, 6.385, 4.659], [8.2, 5.119, 0.141], [3.547, 4.52, 10.578], [4.413, 6.982, 3.363], [2.57, 6.681, 6.01], [5.202, 5.961, 0.701], [8.802, 8.427, 5.051], [0.223, 1.93, 5.26], [9.391, 9.263, 7.548], [4.833, 0.042, 7.148], [3.763, 9.412, 4.734], [8.428, 4.071, 4.366], [10.04, 0.256, 8.847], [10.872, 7.621, 1.66], [10.208, 4.473, 6.353], [2.309, 4.552, 2.006], [10.207, 4.493, 1.971], [6.253, 2.773, 0.223], [4.596, 8.243, 9.687], [0.226, 2.396, 8.132], [3.837, 1.848, 0.984], [0.427, 8.672, 9.709], [7.683, 4.321, 8.264], [10.012, 11.001, 0.295], [7.072, 1.996, 4.56], [6.313, 6.371, 9.295], [9.424, 7.129, 10.236], [5.197, 8.456, 1.503], [1.876, 4.162, 5.321], [6.729, 4.167, 2.395], [1.361, 3.033, 10.375], [7.156, 0.123, 2.686], [2.082, 7.869, 3.784], [6.111, 10.938, 0.154], [8.702, 2.19, 6.832], [6.606, 5.767, 4.827], [4.14, 10.706, 9.501], [10.517, 2.271, 0.732], [9.642, 10.11, 2.844], [2.509, 6.939, 9.909], [2.527, 8.594, 1.312], [7.023, 9.497, 8.529], [3.129, 1.684, 3.949], [1.15, 10.687, 2.967], [4.561, 4.161, 3.713], [1.133, 2.228, 2.432], [3.013, 2.528, 7.085], [0.138, 7.077, 7.356], [6.528, 1.432, 8.856], [8.033, 6.778, 7.196], [1.422, 5.036, 8.104], [5.819, 3.563, 6.213], [4.004, 10.585, 2.396], [1.421, 0.457, 0.595], [5.635, 8.013, 6.929], [0.775, 9.276, 5.675]], "Ta": [[7.832, 8.684, 6.803], [5.137, 9.315, 8.222], [8.133, 5.798, 9.39], [2.69, 0.907, 2.147], [2.063, 2.235, 5.368], [5.402, 1.403, 10.268], [8.049, 10.177, 4.064], [4.369, 6.267, 10.03], [3.62, 8.684, 2.788], [10.735, 0.585, 1.99], [3.148, 0.668, 7.954], [9.59, 3.381, 8.074], [9.771, 6.282, 1.152], [0.764, 5.653, 6.337], [0.039, 1.373, 9.999], [6.38, 3.833, 4.347], [6.608, 9.692, 1.475], [2.514, 8.613, 5.833], [0.825, 3.808, 1.106]], "Y": [[0.022, 8.561, 3.635], [6.387, 6.619, 2.518], [8.911, 6.067, 4.974], [6.551, 1.441, 6.67], [8.32, 3.087, 1.123], [2.8, 5.639, 3.863], [9.326, 9.441, 9.878], [2.41, 9.294, 10.3], [5.969, 5.623, 7.057], [10.813, 0.005, 6.802], [4.636, 3.896, 1.439]], "Zr": [[9.263, 2.321, 4.778], [2.753, 3.798, 8.897], [0.511, 6.685, 9.353]]}}, "run_times": ["melt and quench on the learned potential PET-MAD-S 1.6 (with VASP's single points, to correct its pressure), 6 runs (100 to 103 atoms): 3,858 to 5,654 s each on 4 vCPUs (AMD EPYC, Intel Xeon).", "r²SCAN+rVV10 relaxation in VASP, 6 runs (100 to 103 atoms): 362 to 1,692 s each on 16 vCPUs (AMD EPYC, Intel Xeon).", "r²SCAN response to a field in VASP, 4 runs (100 to 103 atoms): 1,050 to 1,926 s each on 16 vCPUs (AMD EPYC, Intel Xeon).", "r²SCAN+rVV10 force constants in VASP, 4 runs (100 to 103 atoms): 564 to 855 s each on 16 vCPUs (AMD EPYC, Intel Xeon).", "r²SCAN+rVV10 elastic constants in VASP, 5 runs (100 to 103 atoms): 796 to 1,437 s each on 16 vCPUs (AMD EPYC, Intel Xeon).", "HSE06 levels in VASP, 4 runs (100 to 103 atoms): 314 to 506 s each on 16 vCPUs (AMD EPYC, Intel Xeon).", "r²SCAN optical spectrum in VASP, 4 runs (100 to 103 atoms): 748 to 1,110 s each on 16 vCPUs (AMD EPYC, Intel Xeon).", "r²SCAN+rVV10 elastic constants in VASP, with no result: 1,263 s on 16 vCPUs (AMD EPYC)."]}